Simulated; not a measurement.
{"formula": "Ta2FeCo3", "space_group": "R-3m", "property": "orbital make-up of the electronic states", "method": {"name": "r²SCAN, with Löwdin's projections of the states", "program": "our DFT code", "known_error": "In our tests on 61 crystals, our DFT code and VASP agreed within 0.05 eV on a centre and 1 point on a share nine times in ten, but another choice of orbitals often changes a share by 10 to 60% of itself, and typically moves a centre by 0.1 eV, or by 0.3 for an early metal's d and 0.7 for a metal's p."}, "notes": ["Our DFT code projects the states on free atoms' orbitals, made orthogonal by Löwdin's method, and our own script averages over energy, so counts and shares are approximate.", "A shell's centre is the mean energy of the middle 80% of its filled states, over all its element's atoms, and its marks are the means around their 10% and 90% points. Its count includes its share of the bonds, so a formally empty shell has one too.", "Energies are from the Fermi level, and states are counted down to −12 eV, or −17 for Ta 5d. A shell may have gaps between its marks, so its centre is a mean and needn't be a level. Weight in a distant band can pull a mark far out, and the centre too.", "Densities of states are of both spins, and are converged to about 5%, except beside narrow peaks and in dips. Those at the Fermi level are averaged over about 0.1 eV, so beside a steep edge they take in its tail.", "The rest of the states lies in shells that aren't named, such as most elements' outer s, or in no orbital, as between the atoms. Most metals' empty p shells aren't projected on, so their neighbours' counts and shares take in part of that weight.", "These states are calculated without spin–orbit coupling, which would split Ta 5d.", "The remaining notes are on the crystal's structure and ground state.", "r²SCAN puts the magnetic metals Cr, Fe and Co too low in energy beside many of their compounds, so one that has been made can seem unstable, most of all where that element is among its competing phases.", "r²SCAN can give a metal moments that are too large, or that the real one lacks, and can choose the wrong order."], "values": {"filled_shells": {"Ta 5d": {"electrons_per_atom": 4.2, "centre_eV": -2.47, "lower_mark_eV": -5.1, "upper_mark_eV": -0.3}, "Fe 3d": {"electrons_per_atom": 6.7, "centre_eV": -3.08, "lower_mark_eV": -5.0, "upper_mark_eV": -1.2}, "Co 3d": {"electrons_per_atom": 7.7, "centre_eV": -2.78, "lower_mark_eV": -4.6, "upper_mark_eV": -1.0}}, "states_at_the_fermi_level_per_eV_per_atom": 0.92, "mean_states_per_eV_per_atom_in_ranges_from_the_fermi_level": {"−1.5 to 0 eV": 0.86, "−0.3 to 0 eV": 0.9, "0 to 0.3 eV": 1.22, "0 to 1.5 eV": 1.03}, "shares_at_the_fermi_level_percent": {"Co 3d": 44, "Ta 5d": 39, "Fe 3d": 10, "the rest": 8}, "states_at_the_fermi_level_per_eV_per_atom_of_its_element": {"Ta 5d": 1.07, "Fe 3d": 0.55, "Co 3d": 0.81}}, "structure": {"cell": {"a": 4.849, "c": 11.543}, "sites": [["Ta", "6c", 0, 0, 0.3742], ["Fe", "3a", 0, 0, 0], ["Co", "9d", 0.5, 0, 0.5]], "relaxed_in": "r²SCAN", "starting_structure": "a calculated one from the Alexandria database"}, "ground_state": {"method": "r²SCAN", "program": "our DFT code", "energy_above_hull_meV_per_atom": 109, "magnetic_order": "ferromagnetic"}, "notes_on_the_results": {"notes": ["Within 1.5 eV of the Fermi level the density of states, per eV and atom and averaged over about 0.1 eV, is highest (1.30) at +0.15 eV. Within 1.5 eV of the Fermi level it is lowest (0.56) at −1.10 eV."]}, "run_times": {"this_property": ["Our DFT code, r²SCAN single point with density of states (6 atoms, 9×9×9 k-mesh, 17×17×17 k-mesh for the density of states, spin-polarised): 40 s on 16 vCPUs (AMD EPYC)."]}}